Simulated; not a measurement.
{"material": "amorphous SiO₂/largely crystalline HfO₂ with an oxide layer of 75% Lu and 25% Pm", "family": "dipole layers between amorphous silica and largely crystalline hafnia", "design": {"dopant": "Pm", "codopant": "Lu", "share": 75}, "added_cations_1e14_per_cm2": {"Lu": 5.44, "Pm": 1.81}, "method": "Learned potentials made this structure. NEP89 quenched the two films, and PET-MAD relaxed them, and then, with every mass set to 25 u, melted the middle of the stack at 5000 K, held it at 3200 K for 4.5 ps, cooled it to 1400 K in 9 ps and then to 100 K, and relaxed it. r²SCAN in our DFT code at 500 eV (PAW, Γ point, dipole correction) then relaxed it for up to 12 steps, towards 0.12 eV/Å. Atoms tagged 0 stayed where the potentials put them, and those tagged 2 moved as one body. The undoped stacks' and crystalline oxides' values were calculated beforehand in our DFT code, with the same PAW files. A threshold shift is the vacuum step of a blank, which is the same stack with a layer of HfO₂, less this stack's. The learned potential is poor for open 4f shells, so it melted La in place of Pm, and only the DFT relaxation tells the two apart. There Pm is trivalent, with its 4f electrons held in the core, so their levels are left out of the gap.", "check_against_measurements": "This method missed its check: for six elements, differences between mean shifts were 0.32 V off, where 0.25 was allowed and predicting no change gives 0.44. That supports a large change's direction, and not its size. The other quantities are unchecked. No measured shift was compared for Lu. No measured shift was compared for Pm.", "limits": "There is no silicon channel, gate metal or fixed charge, and the layer was put at the interface by hand. The potentials have no explicit long-range electrostatics. PET-MAD's energies favour large dipoles more than r²SCAN's do, so it probably exaggerates differences between layers. The slab's free faces can set its gap. The melt's height is fixed by an assumed volume for each oxide, which the added thickness mostly repeats.", "note": "This is one small glass. Its step scatters from glass to glass by 0.6 to 1.2 V, depending on the layer, so only the mean of many is a prediction. A state's shares are as our DFT code divides it among the atoms, and another division would give other shares.", "caution": "Some of these results are doubtful; see the notes after them.", "zero_of_the_shifts": "The blank only adds HfO₂ to HfO₂, which should shift nothing, yet its vacuum step lies 0.26 ± 0.05 V from that of the stack with no layer, for an unknown cause. So the zero of these shifts is unsure by about that much, and those from the blank were mostly more negative than the measured ones.", "threshold_shift_of_all_cells_V": {"mean": -0.288, "standard_error": 0.068, "cells": 128, "mean_from_the_stack_with_no_layer": -0.024}, "r2SCAN": {"vacuum_step_hafnia_less_silica_eV": -0.968, "slab_gap_eV": 4.221, "highest_filled_state_shares": {"O": 0.91, "Si": 0.0, "Hf": 0.04, "Pm": 0.0, "Lu": 0.04}, "lowest_empty_state_shares": {"O": 0.4, "Si": 0.0, "Hf": 0.6, "Pm": 0.0, "Lu": 0.0}, "threshold_shift_V": -0.086, "largest_force_left_eV_per_angstrom": 0.977, "dopants": {"Lu": {"effective_coordination_number": 5.11, "oxygen_bond_angstrom": 2.198, "share_of_its_oxygens_on_Si": 0.42, "share_of_its_oxygens_on_Hf": 0.54}, "Pm": {"effective_coordination_number": 3.79, "oxygen_bond_angstrom": 2.234, "share_of_its_oxygens_on_Si": 0.56, "share_of_its_oxygens_on_Hf": 0.33}}, "Si_O_Si_bridges": 43, "oxygens_on_one_Si": 10, "O_O_bonds": 0}, "structure_from_the_learned_potentials": {"cell_angstrom": [10.5, 10.5, 29.0], "elements": "O Si O O O Si Si Si Si O O Si O O Si O O Si O O O Si O O O O O Si Si Si O O O O O Si O Si O Si O O O Si Si O O O Si Si O O Si O Si O O O O O O Si O O Si O O O O O O Si Hf O O Hf O Hf O Hf O O Hf O Hf O O O O O Hf Hf Hf O O Hf O O O Hf O Hf O Hf O O O O Hf Hf Hf Hf O Hf O O O Hf O O O O O Hf O Hf O O O O Hf O O O O Hf O O O O O Hf O O O O Pm O O Lu Lu O Lu O Pm O Lu Lu O O Lu O O O", "tags": "00010110100001111010110111100011010001011100000110011110100001100101011122221121112222111111222122112222111122111222211221212211111221112122221111111111111111111111", "positions_angstrom": [[9.705, 2.914, 5.179], [5.353, 4.503, 6.59], [2.316, 9.972, 5.703], [8.699, 7.298, 13.23], [0.91, 6.389, 7.519], [5.928, 9.431, 14.01], [6.599, 1.634, 12.841], [0.956, 6.766, 5.92], [1.955, 7.42, 11.364], [6.154, 0.969, 7.785], [7.594, 1.298, 5.617], [10.492, 2.656, 8.329], [0.578, 3.699, 7.234], [7.444, 8.863, 10.035], [4.996, 2.894, 10.725], [1.671, 7.431, 9.784], [2.428, 10.215, 9.901], [9.18, 1.547, 5.955], [7.138, 0.804, 11.472], [6.654, 5.392, 6.21], [1.507, 3.53, 11.88], [3.496, 9.986, 11.072], [1.204, 1.643, 8.707], [3.31, 0.448, 12.335], [6.389, 6.348, 9.824], [5.193, 2.257, 12.211], [0.475, 7.537, 11.989], [7.882, 5.614, 7.216], [3.874, 9.891, 6.24], [2.011, 6.292, 8.705], [2.555, 5.994, 11.837], [6.365, 3.712, 10.435], [5.508, 2.968, 6.073], [3.084, 8.513, 11.733], [10.183, 0.298, 5.606], [0.75, 9.684, 6.169], [4.953, 0.424, 5.537], [7.694, 7.323, 9.528], [9.308, 1.839, 7.554], [2.356, 4.573, 11.046], [0.002, 10.299, 10.376], [3.867, 3.965, 11.072], [0.666, 5.363, 5.097], [6.073, 1.426, 6.219], [3.725, 6.947, 6.402], [9.153, 5.271, 6.371], [5.13, 4.514, 8.211], [2.043, 4.88, 9.479], [9.56, 6.745, 11.988], [10.303, 4.247, 5.912], [4.221, 5.457, 5.945], [9.907, 3.429, 9.548], [1.074, 0.075, 9.154], [10.277, 1.451, 12.451], [6.336, 4.822, 9.263], [3.804, 10.355, 7.804], [9.746, 5.224, 12.524], [2.442, 7.147, 5.466], [4.506, 8.368, 6.165], [0.769, 9.697, 7.802], [0.193, 8.203, 5.703], [7.393, 9.676, 11.461], [6.339, 8.976, 12.476], [7.91, 7.113, 7.866], [4.909, 0.551, 8.754], [0.641, 9.751, 13.267], [7.689, 4.542, 8.437], [4.534, 1.97, 9.503], [3.37, 6.848, 7.999], [4.9, 10.084, 10.133], [8.904, 6.778, 10.479], [10.342, 10.445, 12.015], [0.87, 6.528, 23.465], [0.861, 2.526, 21.896], [0.869, 5.051, 22.081], [4.368, 1.274, 23.477], [7.531, 8.856, 17.986], [0.718, 6.985, 16.609], [2.619, 5.377, 23.897], [0.981, 2.254, 19.787], [0.744, 8.59, 17.86], [1.75, 7.825, 15.164], [6.117, 3.937, 22.371], [6.12, 0.126, 23.903], [0.866, 1.271, 23.476], [7.866, 10.304, 22.082], [2.803, 1.309, 19.101], [2.775, 1.526, 14.772], [0.465, 0.49, 19.007], [2.571, 3.594, 20.251], [2.322, 4.956, 18.54], [2.256, 9.84, 18.504], [7.868, 6.527, 23.467], [4.364, 7.774, 21.889], [0.868, 10.306, 22.075], [9.595, 4.581, 18.058], [2.616, 2.568, 23.851], [7.863, 2.527, 21.891], [9.316, 8.92, 20.067], [6.104, 10.387, 18.569], [6.12, 7.817, 23.844], [7.867, 1.275, 23.475], [4.369, 10.302, 22.088], [2.618, 3.935, 22.375], [9.622, 3.315, 20.056], [5.437, 6.734, 17.137], [6.96, 5.827, 15.214], [9.313, 7.358, 15.792], [6.117, 9.189, 22.372], [9.617, 9.192, 22.361], [7.206, 7.337, 16.448], [4.413, 2.448, 19.684], [6.139, 0.567, 13.978], [4.368, 6.522, 23.472], [2.611, 7.82, 23.842], [9.61, 2.571, 23.853], [7.863, 7.777, 21.882], [9.502, 9.888, 18.12], [2.761, 8.986, 20.272], [9.619, 5.382, 23.895], [4.367, 5.051, 22.082], [2.356, 5.732, 16.712], [9.618, 7.822, 23.832], [4.445, 7.824, 19.819], [4.364, 2.523, 21.892], [2.616, 9.188, 22.367], [4.086, 3.779, 18.098], [8.09, 0.832, 18.643], [8.145, 6.264, 18.211], [6.09, 6.518, 19.944], [7.778, 7.68, 19.762], [9.619, 0.127, 23.893], [6.118, 5.375, 23.895], [5.985, 1.184, 20.107], [2.602, 10.42, 16.657], [7.692, 2.435, 19.769], [2.613, 0.125, 23.896], [5.112, 1.408, 17.727], [7.867, 5.054, 22.079], [0.87, 7.776, 21.878], [6.115, 2.568, 23.846], [9.616, 3.939, 22.376], [6.052, 3.713, 20.188], [4.396, 9.249, 18.34], [4.484, 8.888, 14.421], [9.571, 10.167, 16.215], [9.289, 3.179, 11.592], [0.483, 5.913, 18.61], [7.575, 2.791, 13.268], [2.527, 9.895, 14.444], [3.107, 2.673, 13.14], [7.065, 8.866, 15.05], [8.835, 5.498, 14.508], [10.036, 4.98, 16.206], [3.938, 6.255, 15.061], [8.863, 9.664, 12.219], [3.299, 1.926, 16.717], [6.0, 5.083, 18.421], [7.732, 3.663, 18.176], [3.717, 4.249, 14.388], [9.349, 9.078, 14.457], [6.229, 9.044, 20.232], [0.927, 3.316, 18.097], [3.431, 6.249, 19.399]]}, "structure_after_r2SCAN": {"cell_angstrom": [10.5, 10.5, 29.0], "elements": "O Si O O O Si Si Si Si O O Si O O Si O O Si O O O Si O O O O O Si Si Si O O O O O Si O Si O Si O O O Si Si O O O Si Si O O Si O Si O O O O O O Si O O Si O O O O O O Si Hf O O Hf O Hf O Hf O O Hf O Hf O O O O O Hf Hf Hf O O Hf O O O Hf O Hf O Hf O O O O Hf Hf Hf Hf O Hf O O O Hf O O O O O Hf O Hf O O O O Hf O O O O Hf O O O O O Hf O O O O Pm O O Lu Lu O Lu O Pm O Lu Lu O O Lu O O O", "tags": "00010110100001111010110111100011010001011100000110011110100001100101011122221121112222111111222122112222111122111222211221212211111221112122221111111111111111111111", "positions_angstrom": [[9.705, 2.914, 5.179], [5.353, 4.503, 6.59], [2.316, 9.972, 5.703], [8.525, 6.928, 13.114], [0.91, 6.389, 7.519], [5.997, 9.268, 13.97], [6.63, 1.507, 12.826], [0.956, 6.766, 5.92], [1.901, 7.27, 11.417], [6.154, 0.969, 7.785], [7.594, 1.298, 5.617], [10.492, 2.656, 8.329], [0.578, 3.699, 7.234], [7.499, 8.829, 10.012], [5.009, 2.832, 10.751], [1.589, 7.351, 9.836], [2.364, 10.126, 9.911], [9.18, 1.547, 5.955], [7.314, 0.724, 11.502], [6.654, 5.392, 6.21], [1.388, 3.436, 11.737], [3.483, 9.856, 11.032], [1.204, 1.643, 8.707], [3.337, 0.319, 12.29], [6.38, 6.338, 9.825], [5.241, 2.1, 12.179], [0.42, 7.087, 12.068], [7.882, 5.614, 7.216], [3.874, 9.891, 6.24], [2.011, 6.292, 8.705], [2.614, 5.866, 11.835], [6.329, 3.716, 10.461], [5.508, 2.968, 6.073], [3.066, 8.376, 11.688], [10.183, 0.298, 5.606], [0.75, 9.684, 6.169], [4.953, 0.424, 5.537], [7.704, 7.286, 9.514], [9.308, 1.839, 7.554], [2.342, 4.478, 11.004], [-0.092, 10.424, 10.332], [3.808, 3.793, 11.143], [0.666, 5.363, 5.097], [6.073, 1.426, 6.219], [3.725, 6.947, 6.402], [9.153, 5.271, 6.371], [5.13, 4.514, 8.211], [2.117, 4.848, 9.435], [9.444, 6.409, 11.915], [10.303, 4.247, 5.912], [4.221, 5.457, 5.945], [9.896, 3.439, 9.532], [1.053, 0.077, 9.144], [10.343, 1.255, 12.642], [6.336, 4.808, 9.27], [3.804, 10.355, 7.804], [9.46, 4.836, 12.297], [2.442, 7.147, 5.466], [4.506, 8.368, 6.165], [0.769, 9.697, 7.802], [0.193, 8.203, 5.703], [7.477, 9.566, 11.469], [6.337, 8.911, 12.394], [7.91, 7.113, 7.866], [4.909, 0.551, 8.754], [0.817, 9.447, 12.941], [7.689, 4.542, 8.437], [4.546, 1.955, 9.497], [3.37, 6.848, 7.999], [4.879, 10.04, 10.098], [8.928, 6.682, 10.391], [10.374, 10.32, 11.991], [0.549, 6.095, 23.239], [0.541, 2.092, 21.671], [0.549, 4.618, 21.855], [4.047, 0.841, 23.252], [7.207, 8.415, 17.753], [0.553, 6.82, 16.486], [2.298, 4.944, 23.672], [0.669, 1.922, 19.55], [0.54, 8.234, 17.828], [1.197, 7.873, 14.929], [5.796, 3.504, 22.145], [5.799, -0.308, 23.678], [0.545, 0.838, 23.251], [7.545, 9.871, 21.857], [2.48, 0.917, 19.068], [2.438, 1.271, 14.644], [0.132, 0.154, 18.805], [2.237, 3.278, 20.001], [2.028, 4.569, 18.182], [1.996, 9.532, 18.372], [7.547, 6.094, 23.242], [4.044, 7.341, 21.664], [0.547, 9.873, 21.85], [9.18, 4.06, 17.649], [2.296, 2.134, 23.626], [7.542, 2.094, 21.666], [8.996, 8.472, 19.833], [5.772, 9.98, 18.356], [5.799, 7.384, 23.619], [7.546, 0.842, 23.25], [4.048, 9.869, 21.863], [2.297, 3.502, 22.15], [9.302, 2.89, 19.764], [5.258, 6.314, 16.904], [6.433, 5.705, 14.738], [9.149, 6.8, 15.772], [5.797, 8.756, 22.147], [9.296, 8.758, 22.136], [7.106, 6.961, 16.175], [4.114, 2.061, 19.474], [6.247, 0.427, 13.967], [4.048, 6.088, 23.247], [2.291, 7.387, 23.617], [9.289, 2.138, 23.628], [7.543, 7.344, 21.657], [9.204, 9.499, 17.947], [2.469, 8.576, 20.078], [9.298, 4.949, 23.669], [4.046, 4.618, 21.856], [2.192, 5.56, 16.395], [9.297, 7.389, 23.607], [4.12, 7.396, 19.602], [4.044, 2.09, 21.666], [2.296, 8.755, 22.142], [3.782, 3.423, 17.857], [7.75, 0.402, 18.395], [7.82, 5.781, 17.992], [5.758, 6.1, 19.746], [7.448, 7.246, 19.528], [9.298, -0.306, 23.667], [5.797, 4.942, 23.67], [5.671, 0.763, 19.889], [2.339, 10.142, 16.534], [7.369, 2.002, 19.544], [2.292, -0.308, 23.67], [4.703, 1.011, 17.592], [7.546, 4.621, 21.854], [0.549, 7.343, 21.653], [5.794, 2.135, 23.621], [9.295, 3.506, 22.151], [5.742, 3.303, 19.986], [4.075, 8.825, 18.126], [4.521, 8.801, 14.392], [9.445, 9.636, 16.04], [9.436, 2.816, 11.496], [0.139, 5.418, 18.074], [7.567, 2.762, 13.194], [2.494, 9.641, 14.366], [2.916, 2.392, 13.036], [7.126, 8.579, 14.908], [8.119, 4.668, 14.047], [9.099, 3.963, 15.731], [4.067, 5.807, 14.926], [8.934, 9.459, 12.226], [2.849, 1.696, 16.59], [5.717, 4.68, 18.209], [7.337, 3.184, 17.945], [3.727, 3.785, 14.395], [9.645, 8.474, 14.287], [5.913, 8.629, 19.999], [0.738, 2.859, 17.751], [3.037, 5.88, 19.14]]}, "notes_on_the_results": {"known_limit": "Where our DFT code holds a lanthanide's 4f shell in the core, it uses pslibrary's PAW files with an added f projector. That projector was set by agreement with VASP, so a repeat in VASP isn't wholly independent. "}, "run_times": ["melt and quench of 2 cells with the learned potential PET-MAD, 64 runs (164 atoms): 2,552 to 5,030 s each on 4 vCPUs (AMD EPYC, Intel Xeon).", "r²SCAN relaxation in our DFT code, 128 runs (164 atoms): 147 to 1,136 s each on 16 vCPUs (AMD EPYC, Intel Xeon).", "HSE06 single point in our DFT code, 4 runs (164 atoms): 464 to 1,301 s each on 16 vCPUs (AMD EPYC, Intel Xeon)."]}